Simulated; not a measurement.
{"formula": "K2Sn2O3", "space_group": "R-3m", "property": "large polarons", "method": {"name": "r²SCAN, by Fröhlich's model and Feynman's solution of it, from the band masses, the Born charges and the vibrations at Γ", "program": "dft", "known_error": "In our tests on six simple semiconductors and halides, the electrons' coupling lay within 20% of the value that follows from measurements in five (listed by Devreese, arXiv:cond-mat/0004497) and was half of it in CuCl (whose measured phonon we took from memory), and holes, edges of d or f bands and compounds of Pb, Bi or Po weren't tested."}, "notes": ["The values leave out spin–orbit coupling.", "The remaining notes are on the crystal's structure and ground state.", "The gap in r²SCAN is typically 20 to 30% too narrow, by our tests.", "With spin–orbit coupling a gap in r²SCAN is usually too narrow, so it needn't be nearer the real one than the gap without."], "caution": "The crystal's structure or ground state is in some doubt; see the notes after the results.", "values": {"electron_frohlich_coupling": null, "electron_polaron_binding_meV": null, "electron_polaron_mass_m_e": null, "hole_frohlich_coupling": null, "hole_polaron_binding_meV": null, "hole_polaron_mass_m_e": null, "mean_longitudinal_polar_phonon_meV": null}, "structure": {"cell": {"a": 6.014, "c": 14.265}, "sites": [["K", "3a", 0, 0, 0], ["K", "3b", 0, 0, 0.5], ["Sn", "6c", 0, 0, 0.2416], ["O", "9d", 0.5, 0, 0.5]], "relaxed_in": "r²SCAN", "starting_structure": "a measured one from the Crystallography Open Database"}, "ground_state": {"method": "r²SCAN", "program": "dft", "energy_above_hull_meV_per_atom": 5, "magnetic_order": "none"}, "notes_on_the_results": {"notes": ["A vibration at Γ is imaginary, at 47i cm⁻¹, so the crystal would distort. That vibration's kinetic energy is 100% O. The model can't be solved with that vibration. ε∞, which doesn't depend on the vibrations, is 4.63.", "The remaining notes are on the crystal's structure and ground state.", "The crystal lies 5 meV per atom above another structure of this formula, one from the Materials Project in space group I2_13."]}, "run_times": {"this_property": ["r²SCAN DFPT Γ-point phonons, permittivity and Born charges with their ground state (7 atoms, 175 k-points, 7×7×7 k-mesh for the density and further k-points of its own for the field's response): 59 s on 4 vCPUs (Intel Xeon 6975P-C).", "r²SCAN single point with band energies (7 atoms, 4×4×4 k-mesh, bands at 56 k-points): 10 s on 4 vCPUs (Intel Xeon 6975P-C).", "Together these used 4.6 vCPU-minutes."]}}